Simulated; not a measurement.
{"formula": "NaAg4F7", "space_group": "P1", "property": "magnetic ground state among collinear orders", "method": {"name": "r²SCAN", "program": "dft", "known_error": "On insulators without a U in our tests, it told rightly whether a magnet has a net moment or is an antiferromagnet in 124 of 135, missed measured ordered moments by 0.4 μB on average, and gave an order to 9 of 22 that really have none. Its competing phases and elements may have used any of our builds. Put on one zero, their energies agreed within 0.13 meV per atom in nine of ten, but about one magnetic run in fifty ended in another state."}, "notes": ["The moments are spins alone, and a site's is that within a sphere whose radius is about 0.4 of its atom's shortest bond.", "A label such as Ag1 counts that element's sites, in the structure's order."], "caution": "Some of these results are doubtful; see the notes after them.", "values": {"magnetic_order": "antiferromagnetic", "kind_of_order_is_decided_in_this_method": true, "net_moment_μB_per_formula_unit": 0.0, "site_moments_μB": {"Ag1": [0.45, -0.45], "Ag4": [0.47, -0.47], "F1": [0.09, -0.09], "F2": [0.1, -0.1], "F3": [0.09, -0.09], "F4": [0.09, -0.09], "F5": [0.09, -0.09], "F6": [0.09, -0.09]}, "list_of_orders": [{"order": "the ground state's order (spins opposed in all of the Ag1–Ag1 pairs at 3.31 Å, all of the Ag1–Ag4 pairs at 3.82 Å, none of the Ag1–Ag1 pairs at 5.66 Å and all of the Ag1–Ag4 pairs at 6.01 Å)", "energy_meV_per_magnetic_atom": -23}, {"order": "spins opposed in none of the Ag1–Ag1 pairs at 3.31 Å, all of the Ag1–Ag4 pairs at 3.82 Å, all of the Ag1–Ag1 pairs at 5.66 Å and all of the Ag1–Ag4 pairs at 6.01 Å", "energy_meV_per_magnetic_atom": -22}, {"order": "spins opposed in none of the Ag1–Ag1 pairs at 3.31 Å, all of the Ag1–Ag4 pairs at 3.82 Å, all of the Ag1–Ag1 pairs at 5.66 Å and none of the Ag1–Ag4 pairs at 6.01 Å", "energy_meV_per_magnetic_atom": -22}, {"order": "parallel spins", "energy_meV_per_magnetic_atom": 0}]}, "structure": {"cell": {"a": 3.297, "b": 5.636, "c": 9.551, "alpha": 105.62, "beta": 92.38, "gamma": 99.84}, "sites": [["Na", "1a", 0, 0, 0], ["Ag", "1a", -0.1182, 0.7722, 0.5822], ["Ag", "1a", 0.2146, 0.3802, 0.7758], ["Ag", "1a", 0.5242, 0.1667, 0.3782], ["Ag", "1a", 0.7597, 0.5506, 0.1582], ["F", "1a", -0.166, 0.7084, 0.7889], ["F", "1a", 0.0767, 0.2948, 0.2211], ["F", "1a", 0.1706, 0.4575, 0.5283], ["F", "1a", 0.4435, 0.8052, 0.0954], ["F", "1a", 0.5801, 0.268, 0.957], ["F", "1a", 0.5854, 0.0835, 0.6292], ["F", "1a", 0.92, 0.8167, 0.3674]], "relaxed_in": "r²SCAN", "starting_structure": "a calculated one from the Alexandria database"}, "ground_state": {"method": "r²SCAN", "program": "dft", "energy_above_hull_meV_per_atom": 2}, "notes_on_the_results": {"notes": ["By their coarse meshes of k-points, the list's energies can be several meV off.", "The crystal's relaxation moved far from the starting structure.", "Spins are opposed in all of the Ag1–Ag1 pairs at 3.30 Å and in all of the Ag4–Ag4 pairs at 3.30 Å. The spins form alternating (102) layers, 2.5 Å apart.", "This is the lowest state found from 24 collinear starts. The list's distances and energies, per magnetic atom, are from rougher runs with fewer k-points, on the structure relaxed from parallel spins. With the two compared states relaxed and with the full k-points, this state lies 30 meV per magnetic atom below parallel spins. The list leaves out further states, from −22 up. The atoms that count as magnetic here are half of the Ag.", "Without a U, the gap in r²SCAN of a compound with moments on an open d shell can be several times too narrow."]}}